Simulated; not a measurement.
{"formula": "CuS", "space_group": "P6_3/mmc", "property": "the gap and the moments in HISS, a hybrid with two range separations", "method": {"name": "a middle-range hybrid, starting from the crystal as relaxed in r²SCAN", "program": "dft", "run_in": "HISS", "in_general": "HISS has exact exchange only at middle range (Lucero et al., 2012). Spin–orbit coupling and zero-point motion are left out. Allowing for those, in our tests it usually beat HSE06 in main-group semiconductors above 1.5 eV (tetrahedral ones mostly within 0.3), copper and silver halides, and wide-gap ionic crystals, though there it stays too narrow. Narrower gaps were too wide, and transition-metal oxides' by up to 3 eV. The DFT code gives the levels and the moments, and our own scripts find the band edges among them.", "caveats": ["The authors of HISS fitted its three parameters partly to the band gaps of a small set of solids, and this crystal may have been among them."]}, "notes": ["The DFT code calculated the crystal as relaxed in r²SCAN, with no atom moved, in HISS, which has exact exchange only at middle range, on PBE: at most 36%, where two electrons are 0.8 Å apart, and none where they meet or are far apart.", "The ground state has no moments and none were allowed here, so a gap that needs them would be missed."], "structure": {"cell": {"a": 3.771, "c": 16.34}, "sites": [["Cu", "2c", "1/3", "2/3", 0.25], ["Cu", "4f", "1/3", "2/3", 0.6071], ["S", "2d", "1/3", "2/3", 0.75], ["S", "4e", 0, 0, 0.0643]], "relaxed_in": "r²SCAN", "starting_structure": "a measured one from the Crystallography Open Database"}, "values": {"band_gap_by_HISS_in_eV": 0, "excess_of_the_least_direct_gap_over_the_band_gap_by_HISS_in_eV": null}, "notes_on_the_results": {"notes": ["Band gap (HISS): none.", "Band gap (r²SCAN): none, so it is a metal. Its electrons could fill whole bands, but these overlap the next by at least 1.73 eV. The density of states at the Fermi level, averaged over about 0.1 eV, is 0.28 per eV per atom."]}, "run_times": {"this_calculation": ["HISS single point with band energies (12 atoms, 98 k-points, bands at 9 k-points): 4.3 min on 16 vCPUs (AMD EPYC).", "HISS single point (12 atoms, 98 k-points): 20 s on 16 vCPUs (AMD EPYC).", "Together these used 75 vCPU-minutes."]}}